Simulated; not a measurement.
{"series": "Scattering at the faces of NiAl (CsCl type), with one adsorbed Ru in the cell", "what_changes": "the face", "about": "These values are gathered from the members' own records, and the series may have further members that aren't given here. A pair of members is compared in the methods that have both. The methods disagree on it if two put it in opposite orders, each by more than any stated margin, and it's otherwise too close to tell if one is within that margin. Signs are counted likewise. A percentage is null where the mean size is within the margin. Agreement between methods doesn't show that they're right.", "quantities": [{"quantity": "the defect's cross-section, in Å²", "methods_and_checks": ["Plane-wave PAW DFT in the DFT code gave the probabilities with which the face reflects each Bloch state at the Fermi level of a half-infinite crystal into each other one. Boltzmann's equation then gave what that costs a current along the face, with the crystal's own band velocities and one mean free path for all states. Nothing is fitted. Structures were relaxed in r²SCAN (with rVV10 under a sheet), in cells about 1 nm wide, but for steps and ordered layers. A learned potential first relaxed any defects and roughness, and annealed or melted any cover that was laid at random, which may have ordered. All methods share those structures. Faces and their endings were chosen by their geometry, and not by their energies. drift_lost is 0 for a face that keeps every electron's velocity along it, and 1 for a diffuse one, and it passes 1 where electrons are turned back. One minus it is the specularity that gives a thick film the same resistivity under Fuchs' boundary condition on this crystal's own Fermi surface. That isn't the one that the free-electron formula would fit, nor the share that keeps its wavevector. The added resistivity times the thickness is for one such face on a film that is much thicker than the mean free path, and doesn't depend on that path. Both are means over the current's directions in the face, unless one is named. A point defect's cross-section is the rise in drift_lost over the flat bare face's, times the area for each defect. The atoms are frozen. Left out are roughness on scales beyond the cell, any conduction by surface states or by a covering layer itself, collisions while an electron lingers at the face, and a thin film's own quantised bands. This method missed its lab check. The main method differed from 14 measured rises in resistivity of thin single-crystal films, of 6 elemental metals, by a factor of 1.8 on average (all too low), with a guessed roughness or cover and the other face diffuse. In the one magnet it was over fourfold too low. It differed from 12 measured effects of covering or roughening a face by a factor of 2.0 on average, and on differences between one metal's covers did hardly better than predicting none. Nearly all of those measurements are from one laboratory. No compound has a firm check. Earlier calculations of scattering at faces missed too. For adsorbates in eight small cells, a cutoff of 570 eV, a thicker slab and a denser self-consistent mesh each moved drift_lost by at most 1.5%, four times the summed k-points by at most 3% (but one bare face's by 7%), and a deeper and finer relaxation by at most 6%. Cells 1.5 times as wide moved it by at most 3% for four rough faces and by +13% for an oxidised one, and raised four lone adsorbates' cross-sections by 0 to 23%. A smearing of 0.2 eV can itself change a face's reflections. Quantum wave packets, in tight-binding models fitted to DFT, were run on wide unrelaxed films 4 to 10 nm thick, with a lifetime of 15 fs. Their rise over the bulk's resistivity was the following multiple of this model's for the same finite film: 1.07 to 1.4 for rough Cu(111) and Cu(100), 1.4 to 1.6 for rough Rh(111), 1.6 to 2.4 for rough Mo(100), 0.8 to 0.9 for flat Cu(111), 1.2 to 1.3 for flat Rh(111), and 1.6 to 1.9 for flat Mo(100). On flat Cu(100) they gave a rise of 2 to 4%, where this model gives under 0.5%."], "members": [{"member": "NiAl(100), ending in Al", "note": "It has one in each 131 Å².", "r²SCAN": 34.0, "PBEsol": 32.7, "LAK": 35.1}, {"member": "NiAl(110)", "note": "It has one in each 93 Å². Its own record has a doubt.", "r²SCAN": 42.1, "PBEsol": 42.6, "LAK": 40.7}], "agreement": {"margin": 1.5, "all methods": {"on_each_member's_sign": {"agree": 2, "disagree": 0}, "on_each_pair's_order": {"agree": 1, "disagree": 0}}, "PBEsol against r²SCAN": {"on_each_member's_sign": {"agree": 2, "disagree": 0}, "on_each_pair's_order": {"agree": 1, "disagree": 0}, "mean_difference": -0.4, "mean_absolute_difference_as_percent_of_the_mean_size": 2.4, "mean_absolute_difference_in_changes_between_members_as_percent_of_their_mean_size": 22.2}, "LAK against r²SCAN": {"on_each_member's_sign": {"agree": 2, "disagree": 0}, "on_each_pair's_order": {"agree": 1, "disagree": 0}, "mean_difference": -0.15, "mean_absolute_difference_as_percent_of_the_mean_size": 3.3, "mean_absolute_difference_in_changes_between_members_as_percent_of_their_mean_size": 30.9}}}, {"quantity": "the rise in resistivity times thickness for one defect on each nm², in µΩ cm nm", "methods_and_checks": ["Plane-wave PAW DFT in the DFT code gave the probabilities with which the face reflects each Bloch state at the Fermi level of a half-infinite crystal into each other one. Boltzmann's equation then gave what that costs a current along the face, with the crystal's own band velocities and one mean free path for all states. Nothing is fitted. Structures were relaxed in r²SCAN (with rVV10 under a sheet), in cells about 1 nm wide, but for steps and ordered layers. A learned potential first relaxed any defects and roughness, and annealed or melted any cover that was laid at random, which may have ordered. All methods share those structures. Faces and their endings were chosen by their geometry, and not by their energies. drift_lost is 0 for a face that keeps every electron's velocity along it, and 1 for a diffuse one, and it passes 1 where electrons are turned back. One minus it is the specularity that gives a thick film the same resistivity under Fuchs' boundary condition on this crystal's own Fermi surface. That isn't the one that the free-electron formula would fit, nor the share that keeps its wavevector. The added resistivity times the thickness is for one such face on a film that is much thicker than the mean free path, and doesn't depend on that path. Both are means over the current's directions in the face, unless one is named. A point defect's cross-section is the rise in drift_lost over the flat bare face's, times the area for each defect. The atoms are frozen. Left out are roughness on scales beyond the cell, any conduction by surface states or by a covering layer itself, collisions while an electron lingers at the face, and a thin film's own quantised bands. This method missed its lab check. The main method differed from 14 measured rises in resistivity of thin single-crystal films, of 6 elemental metals, by a factor of 1.8 on average (all too low), with a guessed roughness or cover and the other face diffuse. In the one magnet it was over fourfold too low. It differed from 12 measured effects of covering or roughening a face by a factor of 2.0 on average, and on differences between one metal's covers did hardly better than predicting none. Nearly all of those measurements are from one laboratory. No compound has a firm check. Earlier calculations of scattering at faces missed too. For adsorbates in eight small cells, a cutoff of 570 eV, a thicker slab and a denser self-consistent mesh each moved drift_lost by at most 1.5%, four times the summed k-points by at most 3% (but one bare face's by 7%), and a deeper and finer relaxation by at most 6%. Cells 1.5 times as wide moved it by at most 3% for four rough faces and by +13% for an oxidised one, and raised four lone adsorbates' cross-sections by 0 to 23%. A smearing of 0.2 eV can itself change a face's reflections. Quantum wave packets, in tight-binding models fitted to DFT, were run on wide unrelaxed films 4 to 10 nm thick, with a lifetime of 15 fs. Their rise over the bulk's resistivity was the following multiple of this model's for the same finite film: 1.07 to 1.4 for rough Cu(111) and Cu(100), 1.4 to 1.6 for rough Rh(111), 1.6 to 2.4 for rough Mo(100), 0.8 to 0.9 for flat Cu(111), 1.2 to 1.3 for flat Rh(111), and 1.6 to 1.9 for flat Mo(100). On flat Cu(100) they gave a rise of 2 to 4%, where this model gives under 0.5%."], "members": [{"member": "NiAl(100), ending in Al", "note": "It has one in each 131 Å².", "r²SCAN": 3.87, "PBEsol": 3.75, "LAK": 3.96}, {"member": "NiAl(110)", "note": "It has one in each 93 Å². Its own record has a doubt.", "r²SCAN": 5.83, "PBEsol": 5.86, "LAK": 5.67}], "agreement": {"margin": 0.2, "all methods": {"on_each_member's_sign": {"agree": 2, "disagree": 0}, "on_each_pair's_order": {"agree": 1, "disagree": 0}}, "PBEsol against r²SCAN": {"on_each_member's_sign": {"agree": 2, "disagree": 0}, "on_each_pair's_order": {"agree": 1, "disagree": 0}, "mean_difference": -0.045, "mean_absolute_difference_as_percent_of_the_mean_size": 1.5, "mean_absolute_difference_in_changes_between_members_as_percent_of_their_mean_size": 7.7}, "LAK against r²SCAN": {"on_each_member's_sign": {"agree": 2, "disagree": 0}, "on_each_pair's_order": {"agree": 1, "disagree": 0}, "mean_difference": -0.035, "mean_absolute_difference_as_percent_of_the_mean_size": 2.6, "mean_absolute_difference_in_changes_between_members_as_percent_of_their_mean_size": 12.8}}}]}